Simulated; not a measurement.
{"formula": "BaSnS3", "space_group": "Pnma", "property": "surface energy and band edges", "of": {"face": "(0 1 1)", "termination": "Ba, with S at 0.28 Å beneath it as cut"}, "method": {"name": "r²SCAN+rVV10 on a slab, with HSE06 for the band edges that are marked so", "program": "dft", "known_error": "In our tests on ten faces, ionisation energies were on average 0.4 eV off in HSE06 and 0.8 in r²SCAN, and up to 1.1 and 1.7 too low (MgO), and seven faces' affinities 0.3 and 0.4 eV off on average, and up to 0.9 and 1.2; the surface energy is untested."}, "notes": ["The cut breaks 12.4 Ba–S (3.17 to 3.40 Å) and 6.2 Sn–S (2.60 to 2.66 Å) bonds per nm², for the two new faces together.", "The slab is bare and stoichiometric. A learned potential (PET-OMat) chose its cut and starting positions, from which r²SCAN+rVV10 relaxed it, with its middle held. A reconstruction may have been missed.", "The values leave out spin–orbit coupling.", "The remaining notes are on the crystal's structure and ground state.", "The gap in r²SCAN+rVV10 is typically 20 to 30% too narrow, by our tests."], "caution": "Some of these results are doubtful; see the notes after them.", "values": {"surface_energy_J_per_m2": 0.61, "ionisation_energy_eV": 5.26, "electron_affinity_eV": 4.11, "ionisation_energy_hse06_eV": 5.58, "electron_affinity_hse06_eV": 3.9, "gap_at_face_eV": 1.15, "tensile_surface_stress_averaged_over_directions_N_per_m": 0.0, "outer_atoms_move_out_from_slab_middle_A": {"Ba": 0.1}}, "structure": {"cell": {"a": 8.533, "b": 3.933, "c": 14.56}, "sites": [["Ba", "4c", 0.0775, 0.25, 0.174], ["Sn", "4c", 0.3322, 0.25, 0.9427], ["S", "4c", 0.21, 0.25, 0.7903], ["S", "4c", 0.3387, 0.25, 0.5025], ["S", "4c", 0.4719, 0.25, 0.1011]], "relaxed_in": "r²SCAN+rVV10", "starting_structure": "a calculated one from the Materials Project", "slab": {"atoms": 100, "thickness_A": 19.0, "surface_cell": {"a": 8.53, "b": 15.08, "gamma": 90.0}}}, "ground_state": {"method": "r²SCAN+rVV10", "program": "dft", "energy_above_hull_meV_per_atom": 0, "magnetic_order": "none"}, "notes_on_the_results": {"notes": ["Relaxing moves S atoms by up to 1.7 Å, so the values are of a face that has rearranged, and may no longer end as it was cut.", "Another cut of this face gives 0.58 J/m²."]}, "run_times": {"this_property": ["The learned potential PET-OMat, first guess at the structure, which DFT may not use (20 atoms): 8 s on 4 vCPUs (Intel Xeon).", "The learned potential PET-OMat, screening and relaxations of candidate slabs, 3 runs (at most 128 atoms): from 33 s (1 face) to 6.7 min (15 faces) on 16 vCPUs, summing to 8.7 min.", "r²SCAN+rVV10 relaxation in a fixed cell (60 atoms, 4 k-points, cell with vacuum, 7 steps): 5 s on one H100 GPU.", "r²SCAN+rVV10 relaxation in a fixed cell, 9 runs (cell with vacuum): from 16 s (20 atoms, 10 k-points, 5 steps) to 3.5 min (100 atoms, 4 k-points, 11 steps) on 16 vCPUs (AMD EPYC), summing to 13 min.", "r²SCAN+rVV10 single point, 14 runs: from 9 s (20 atoms, 18 k-points, cell with vacuum) to 2.0 min (120 atoms, 6 k-points, cell with vacuum) on 16 vCPUs (AMD EPYC), summing to 9.6 min.", "r²SCAN+rVV10 single point, 5 runs: from 18 s (20 atoms, 36 k-points) to 1.7 min (60 atoms, 6 k-points, cell with vacuum) on 4 vCPUs, summing to 3.5 min.", "r²SCAN+rVV10 single point with band energies, 5 runs (cell with vacuum): from 45 s (40 atoms, 18 k-points, bands at 26 k-points) to 3.7 min (120 atoms, 6 k-points, bands at 14 k-points) on 16 vCPUs (AMD EPYC), summing to 13 min.", "r²SCAN+rVV10 single point with band energies, 2 runs (20 atoms, bands at 1 k-point): 17 s (24 k-points) and 19 s (32 k-points) on 4 vCPUs (AMD EPYC).", "HSE06 single point with band energies (20 atoms, 32 k-points, bands at 4 k-points): 47 s on 32 vCPUs (Intel Xeon).", "HSE06 single point, 4 runs (2 k-points, cell with vacuum): from 26 min (60 atoms) to 35 min (80 atoms) on 32 vCPUs, summing to 2.1 h.", "HSE06 single point (20 atoms, 8 k-points, cell with vacuum): 3.1 min on 16 vCPUs (AMD EPYC).", "Together these used 79 vCPU-hours and 5 s of an H100.", "These runs were for 5 cuts of its faces together."]}}